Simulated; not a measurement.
{"formula": "La3Mg7Ge4", "space_group": "C2/m", "property": "Bader charges", "method": {"name": "r²SCAN, with Bader's analysis of the density", "program": "our DFT code", "known_error": "In our tests on over 100 crystals, our DFT code's and VASP's mean charges of an element differed by 0.01 e in the median, and by about 0.3 e at most, in perchlorates, where our DFT code's match a calculation with all the electrons."}, "notes": ["Sites are numbered by element in the order of the structure's list, and are given only where an element's atoms differ by 0.05 e or more.", "A Bader charge is not an oxidation state: in a salt it's usually smaller, and in an alloy it also counts how the atoms share the space.", "Our own script averages the atoms' charges, and gives any maximum of the density on a bond between two like atoms of a non-metal or metalloid to those atoms.", "Electrons between the atoms, as in an electride, count as an atom's unless the density has a maximum there."], "structure": {"cell": {"a": 16.925, "b": 4.434, "c": 10.544, "beta": 124.54}, "sites": [["La", "2a", 0, 0, 0], ["La", "4i", 0.3086, 0, 0.2998], ["Mg", "2c", 0, 0, 0.5], ["Mg", "4i", 0.1622, 0, 0.4308], ["Mg", "4i", 0.3185, 0, 0.9797], ["Mg", "4i", 0.4905, 0, 0.7007], ["Ge", "4i", 0.119, 0, 0.8412], ["Ge", "4i", 0.3439, 0, 0.7381]], "relaxed_in": "r²SCAN", "starting_structure": "a calculated one from the Alexandria database"}, "values": {"mean_charges_e": {"La": 1.23, "Mg": 1.04, "Ge": -2.74}, "charges_of_unlike_sites_e": {"La1": 1.43, "La2": 1.13, "Mg1": 1.06, "Mg2": 0.64, "Mg3": 1.46, "Mg4": 1.01}, "mean_basin_volumes_Å3": {"La": 26.0, "Mg": 11.6, "Ge": 41.7}}, "ground_state": {"method": "r²SCAN", "program": "our DFT code", "energy_above_hull_meV_per_atom": 26, "magnetic_order": "none"}, "run_times": {"this_property": ["Our DFT code, r²SCAN single point with Bader charges (14 atoms, 288 k-points): 21 s on 16 vCPUs (AMD EPYC)."]}}